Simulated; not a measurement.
{"formula": "Bi2TeSe2", "space_group": "R3m", "property": "phonon spectrum", "method": {"name": "harmonic phonons by finite displacements in r²SCAN+rVV10", "program": "The DFT code for the forces and phonopy 4.13 for the interpolation, with our own scripts for the force constants and sums", "known_error": "In our tests of r²SCAN on insulators without moments, the highest optical frequency at Γ, without any longitudinal shift, was typically 1.3% from the measured one (91 crystals) and the entropy at 298 K 1.2% (62), with nine in ten within about 6 and 4%, but one soft polar mode was 30% too low."}, "notes": ["The force constants are from frozen waves at 8 distinct wavevectors, on a superlattice that is at least 16 Å across.", "The LO–TO splitting is from Born charges and ε∞ found by perturbation theory with r²SCAN.", "The optical frequencies at Γ are without the shift of the longitudinal modes.", "The sums over the modes are given whether or not the crystal survives to each temperature, and leave out anharmonicity and thermal expansion.", "An instability between the calculated wavevectors could be missed, as could a weak one to a uniform strain.", "The Debye temperature is that of a Debye spectrum with the same mean frequency, and can lie far from the usual one, which rests on the sound waves.", "The dispersion's lines are in the reciprocal axes of the conventional cell, and run from Γ up to the wave that doubles the primitive cell. A point with * is interpolated, which is least sure for the lowest branches, and can make a real mode imaginary. At ζ = 0 the longitudinal modes have their shift for that direction.", "Wavevectors q are in the reciprocal axes of the conventional cell.", "The vibrations are calculated without spin–orbit coupling, which can shift them with such heavy atoms.", "The remaining notes are on the crystal's structure and ground state.", "The ground state's two gaps alone don't show whether spin–orbit coupling has inverted the bands.", "Without spin–orbit coupling, the gap in r²SCAN+rVV10 of a compound of Pb, Bi or Po can be far wider than the real one, as it is in PbTe and Bi₂Te₃.", "With spin–orbit coupling a gap in r²SCAN+rVV10 is usually too narrow, unless the bands are inverted, so it needn't be nearer the real one than the gap without."], "caution": "The crystal's structure or ground state is in some doubt; see the notes after the results.", "structure": {"cell": {"a": 4.223, "c": 30.063}, "sites": [["Bi", "3a", 0, 0, 0], ["Bi", "3a", 0, 0, 0.2074], ["Te", "3a", 0, 0, 0.3927], ["Se", "3a", 0, 0, 0.6028], ["Se", "3a", 0, 0, 0.8235]], "relaxed_in": "r²SCAN+rVV10", "starting_structure": "a calculated one from the Materials Project"}, "values": {"has_imaginary_modes": false, "highest_frequency_cm-1": 172, "optical_frequencies_at_gamma_cm-1": [38, 38, 67, 75, 75, 117, 117, 134, 134, 142, 155, 169], "highest_longitudinal_frequency_at_gamma_cm-1": 171, "frequencies_at_zone_boundary_cm-1": {"q = (0, 0, 3/2)": [15, 15, 25, 36, 36, 61, 86, 86, 114, 114, 134, 134, 149, 165, 172], "q = (1/2, 0, 1/2)": [39, 43, 52, 53, 65, 81, 81, 93, 112, 117, 120, 128, 136, 142, 155], "q = (0, 1/2, 1)": [41, 44, 51, 52, 65, 81, 87, 91, 107, 120, 121, 128, 136, 144, 155]}, "dispersion_cm-1": {"(ζ, 0, 0)": {"ζ = 0": [0, 0, 0, 38, 38, 67, 75, 117, 117, 132, 134, 142, 153, 155, 169], "ζ = 3/8*": [41, 43, 47, 49, 67, 78, 84, 93, 103, 109, 126, 129, 139, 143, 158], "ζ = 3/4": [34, 34, 43, 45, 61, 68, 83, 88, 113, 115, 130, 134, 141, 150, 161], "ζ = 9/8*": [20, 20, 35, 39, 49, 62, 83, 102, 114, 125, 129, 132, 148, 162, 165], "ζ = 3/2": [41, 44, 51, 52, 65, 81, 87, 91, 107, 120, 121, 128, 136, 144, 155]}, "(ζ, ζ, 0)": {"ζ = 0": [0, 0, 0, 38, 38, 67, 75, 117, 117, 132, 134, 142, 153, 155, 169], "ζ = 1/6*": [34, 42, 44, 52, 59, 70, 84, 96, 101, 117, 126, 135, 136, 151, 155], "ζ = 1/4": [41, 47, 56, 61, 66, 79, 82, 88, 112, 120, 124, 129, 132, 144, 146], "ζ = 1/3*": [44, 49, 59, 62, 73, 81, 88, 92, 96, 124, 126, 128, 135, 140, 146], "ζ = 1/2": [41, 44, 51, 52, 65, 81, 87, 91, 107, 120, 121, 128, 136, 144, 155]}, "(0, 0, ζ)": {"ζ = 0": [0, 0, 0, 38, 38, 68, 75, 75, 117, 117, 134, 134, 148, 165, 171], "ζ = 3/8*": [5, 5, 9, 38, 38, 67, 77, 77, 117, 117, 134, 134, 148, 165, 171], "ζ = 3/4*": [10, 10, 17, 37, 37, 65, 81, 81, 116, 116, 134, 134, 149, 165, 171], "ζ = 9/8*": [14, 14, 23, 37, 37, 62, 85, 85, 115, 115, 134, 134, 149, 165, 171], "ζ = 3/2": [15, 15, 25, 36, 36, 61, 86, 86, 114, 114, 134, 134, 149, 165, 172]}}, "density_of_states": {"bin_width_cm-1": 10, "percent_of_modes": [0, 1, 2, 6, 12, 7, 8, 4, 8, 5, 6, 7, 10, 10, 8, 5, 2, 0]}, "mean_frequency_cm-1": 94, "mean_frequency_by_element_cm-1": {"Bi": 72, "Te": 99, "Se": 114}, "debye_temperature_of_the_mean_frequency_K": 181, "widest_gap_cm-1": 0, "zero_point_energy_meV_per_atom": 17.5, "vibrational_free_energy_meV_per_atom": {"50 K": 16, "100 K": 7, "200 K": -25, "298 K": -68, "600 K": -247, "1000 K": -545}, "vibrational_entropy_J_per_K_mol_atoms": {"50 K": 9.7, "100 K": 22.2, "200 K": 38.0, "298 K": 47.6, "600 K": 64.9, "1000 K": 77.6}, "isochoric_heat_capacity_J_per_K_mol_atoms": {"50 K": 14.2, "100 K": 21.1, "200 K": 23.9, "298 K": 24.4, "600 K": 24.8, "1000 K": 24.9}, "isochoric_specific_heat_at_298_K_J_per_g_K": 0.174, "mean_on_site_force_constant_N_per_m": {"Bi": 82, "Te": 83, "Se": 65}, "rms_displacement_along_one_axis_at_298_K_Å": {"Bi": 0.117, "Te": 0.111, "Se": 0.112}, "rms_displacement_along_one_axis_at_0_K_Å": {"Bi": 0.038, "Te": 0.041, "Se": 0.046}, "rms_displacement_by_axis_at_298_K_Å": {"Bi": {"c": 0.128, "perpendicular to c": 0.11}, "Te": {"c": 0.114, "perpendicular to c": 0.11}, "Se": {"c": 0.113, "perpendicular to c": 0.111}}}, "measured": ["Measured on Bi2Se2Te (rhombohedral tetradymite-type, R-3m): highest zone-centre phonon 159 cm⁻¹ (300 K, polarised micro-Raman).", "Measured on Bi2Se2Te (alloy, rhombohedral tetradymite, mixed Se/Te outer layers, R-3m): highest zone-centre phonon 165 cm⁻¹ (Raman spectroscopy)."], "ground_state": {"method": "r²SCAN+rVV10", "program": "dft", "energy_above_hull_meV_per_atom": 1, "magnetic_order": "none"}, "notes_on_the_results": {"notes": ["The zone's boundary is listed only where a wave doubles the cell. The softest mode there has 68% of its kinetic energy on Bi, 17% on Se and 15% on Te, and moves the atoms mostly perpendicular to c. Bi moves furthest.", "The spectrum has no gap wider than 6 cm⁻¹.", "The remaining notes are on the crystal's structure and ground state.", "Learned potentials relaxed some other structures of this formula and put them higher, and DFT didn't calculate them, so one may still be lower."]}, "run_times": {"this_property": ["r²SCAN+rVV10 single point (5 atoms, 512 k-points): 30 s on 4 vCPUs (Intel Xeon).", "r²SCAN+rVV10 single point, 71 runs: from 15 s (5 atoms, 512 k-points) to 1.9 min (20 atoms, 128 k-points) on 16 vCPUs, summing to 60 min.", "r²SCAN DFPT permittivity and Born charges with their ground state (5 atoms, 338 k-points, further k-points of its own for the field's response): 55 s on 16 vCPUs (AMD EPYC).", "phonopy, phonon spectrum and thermal properties from given force constants (5 atoms): 2 s on 4 vCPUs (AMD EPYC).", "phonopy, phonon density of states from given force constants (5 atoms): 2 s on 4 vCPUs (AMD EPYC).", "phonopy, phonon dispersion from given force constants (5 atoms): 2 s on 4 vCPUs (AMD EPYC).", "Together these used 16 vCPU-hours."]}}